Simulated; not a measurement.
{"defect": "a vacancy of Si", "place": "2.1 Å into the Si from interface 1, Si(001) under SiO₂", "stack": "SiO₂ on Si(001) (model 3)", "series": ["the vacancy at site 95 in a stack of SiO₂ on Si(001) (model 3), and in stacks of the same bonding, by the channel's share of Ge", "the vacancy at site 95 in a stack of SiO₂ on Si(001) (model 3), and in stacks of the same bonding, by the stack's biaxial strain", "the Si vacancy in a stack of SiO₂ on Si(001) (model 3), by its depth at interface 1, Si(001) under SiO₂"], "model": "The clean cell has 208 atoms and is 10.9 × 10.9 Å in the plane. It repeats 18 Å of Si and 12 Å of amorphous SiO₂, with no vacuum. In the plane the Si has r²SCAN's lattice constant (a = 5.444 Å). The film is one small, fully bonded network of about 2.2 g/cm³, which stands in for the glass. The channel's atoms with one, two and three bonds to O number 2, 5 and 2 at interface 1, and 2, 5 and 0 at interface 2. The cell is one of 48 networks that were annealed by switching bonds under a model of springs, with six H atoms on chosen sorts of site. The learned potential PET-MAD relaxed the lowest, and r²SCAN chose among eight for a low energy, a clean gap, a small field in the channel and a usual density. The cell was aged until 47 anneals and pushes with PET-MAD proposed nothing that r²SCAN put 0.01 eV lower. r²SCAN then relaxed its atoms and its period. A real interface has many local structures, and this is only one. The disorder of so small a cell leaves a built-in field of about 0.5 V/nm in the film, in HSE06, which shifts its levels with depth.", "method": "Plane-wave PAW DFT in our DFT code, with waves that fade out about a cutoff of 510 eV and end at 561, the one k-point (¼, ¼, ¼) and 0.01 eV of Gaussian smearing. The meta-GGA r²SCAN and the screened hybrid HSE06 each relaxed all the atoms, at a fixed lattice. The learned potential PET-MAD, which knows no charge, relaxed 104 starts near this site and proposed 32 forms. Rough neutral single points, and then the relaxed states' orbitals, suggested which charges could be stable with the Fermi level between about -0.2 and 1.4 eV on HSE06's scale below. No charge past ±4 was tried, nor past ±2 in a cell that differs from the clean one only by an O atom or an added H. r²SCAN relaxed the likeliest forms, and some that were built by rule, with the charge +4, +3, +2, +1, 0, −1, −2, −3 or −4. In each charge that it held, it also relaxed any new form among the lowest two that another learned potential found from those forms and 32 or more distortions. That search had two rounds, whose starts and forms are counted together, repeats included. The second had more and other distortions, and handed up to twice as many forms to r²SCAN. HSE06 relaxed the lowest of them and further starts, with the charge +2, +1, 0, −1 or −2. Each charge's lowest state was then solved again, in every functional, with a free spin and a search for lower electronic states. A charge counts only if it stays at the defect. Its periodic images are removed by this study's own solution of Komsa and Pasquarello's model, with a Gaussian charge and a fitted dipole between layers of calculated permittivity, lined up at the far atoms. As a check, HSE06 relaxed each state again in a cell of twice the area, without that search. A layer's band edges are calculated apart, in the same functional on a k-mesh, and lined up by the potential at its inner atoms. They are the bulk material's, and lack a thin layer's confinement, though a monolayer's are those of the lone sheet. A crystal's have r²SCAN's shift from spin–orbit coupling, which nothing else has, and a glass's lie in the tails of its bands. No energy has vibrations or temperature.", "known_errors": "Against 10 measured levels of dangling bonds at Si and SiC under SiO₂, HSE06 was 0.58 eV off on average (28% of the gap). That failed our check, as it did no better between like cases than predicting no change. On Si its +1/0 levels were on average 0.31 eV too low (28%), and its 0/−1 levels 0.13 eV too high (12%). On SiC those of a C adatom over a second-layer C, which may not be the measured centre, were 2.01 eV too high (62%). Against 46 measured levels of main-group defects in bulk crystals, placed in the middle of such stacks' channels, HSE06 gave a value for 43, and was 0.13 eV off on average (7% of the gap). That missed our marks, but beat predicting no change between like cases. Against 24 measured levels of transition metals placed likewise, HSE06 was 0.18 eV off on average (13% of the gap). That passed our check. Against 9 measured levels in insulators, which are less surely assigned, HSE06 gave a value for 7, and was 0.54 eV off on average (8% of the insulator's calculated gap), mostly too low. That missed our marks, but beat predicting no change between like cases. Against 36 measured valence offsets at insulators, HSE06 was 0.73 eV off on average (36% of their size), mostly too low. That missed our marks, but beat predicting no change between like cases. HSE06's isotropic hyperfine couplings were a median of 22% from 9 measured ones. That missed our marks, but beat predicting no change between like cases. This stack's HSE06 barrier for holes from Si into amorphous SiO₂, as a mean over its interfaces, is 0.69 eV (15%) under the median of 4 laboratories' measurements. This stack's HSE06 barrier for electrons from the valence edge of Si into amorphous SiO₂, as a mean over its interfaces, is 0.55 eV (13%) under the median of 2 laboratories' measurements. A 4×4 k-mesh moved r²SCAN's formation energies of seven defects by up to 0.03 eV (about 1%) in a stack on Si that is 12 Å wide, and a Si vacancy's by 0.18 eV (about 5%) in one of 11 Å. The search for forms had one round unless the method says two, and it can miss a lower one, above all in a glass. After one round, a harder search put some charge over 0.1 eV lower in r²SCAN in 18 of 70 random defects, by 0.55 eV on average (19% of those formation energies) and up to 1.3. After two, a third round did so in 8 of 50 others, by 0.47 eV on average (23% of those formation energies) and up to 1.0. A state with fewer than two unpaired electrons had our DFT code's light search for lower electronic states, and its standard one lowered none of 180 such states. In 139 defects, VASP's r²SCAN levels on the same structures differed by 0.02 eV on average (0.8% of the first layer's HSE06 gap).", "notes": ["In HSE06's charge +2, +1, 0, −1 and −2 a neighbouring Si has moved into the vacant site and left its own, which makes another defect.", "In HSE06 these atoms have left their sites in the clean stack, by up to 2.6 Å: in charge +2, +1, 0 and −1, O208. The energies and levels of such a charge include that rearrangement.", "In HSE06's charge +2, +1, 0 and −1 the defect's rebonding has left Si99 short of a bond, about 4 Å away and 0.9 Å into the Si from interface 1, Si(001) under SiO₂. In charge +1 and −1 an unpaired electron is centred there. In HSE06's charge −2 the defect's rebonding has left Si82 short of a bond, about 5 Å away and 3.3 Å into the Si from interface 1, Si(001) under SiO₂. A carrier on such an atom counts as staying at the defect, but the place given and the model of the images don't follow it there. ", "At a level outside the gap of Si, one of the two charges would in time give its carrier to those bands. It stays at the defect here, since this thin cell's gap is wider or its own atoms hold it."], "conventions": "Edges, levels and orbitals count from each functional's own valence edge of Si, where that layer comes nearest to the defect. A formation energy has the Fermi level there, and exchanges atoms with Si. A solid element has its r²SCAN structure, a dense k-mesh, and no spin unless it's Cr, Mn, Fe, Co or Ni. Atoms keep their numbers in the clean stack. The near atoms' places count from the defect's centre, with z across the layers. Each is at its periodic image nearest that, so a bond may cross the cell's edge. An IAO charge is an atom's charge in our DFT code's intrinsic atomic orbitals. A distortion includes any shift of whole layers against each other, which so small a cell can exaggerate.", "the_site_in_the_clean_stack_in_HSE06": {"atoms": [{"atom": "Si95", "bonds_angstrom": ["Si 2.269", "Si 2.360", "Si 2.392", "Si 2.403"], "bond_angles_degrees": [97.8, 104.6, 107.5, 107.6, 115.9, 120.6], "iao_charge": -0.11}], "distances_between_its_neighbours_angstrom": [3.49, 3.7, 3.76, 3.83, 4.04, 4.16]}, "band_edges_eV": {"HSE06": {"Si": {"valence": 0.0, "conduction": 1.13}, "amorphous SiO₂": {"valence": -3.42, "conduction": 4.05}}, "HISS": {"Si": {"valence": 0.0, "conduction": 1.41}, "amorphous SiO₂": {"valence": -3.92, "conduction": 4.62}}, "TASK": {"Si": {"valence": 0.0, "conduction": 1.0}, "amorphous SiO₂": {"valence": -3.23, "conduction": 5.26}}, "r²SCAN": {"Si": {"valence": 0.0, "conduction": 0.76}, "amorphous SiO₂": {"valence": -2.84, "conduction": 3.52}}, "G₀W₀ from HSE06, in the bulk crystal, on HSE06's scale, with no like correction to the defect's levels": {"known_error": "G₀W₀'s edges aren't shown to be better than the hybrids'. It has no vertex terms or vibrations, its gap of Si is 1.41 eV, or 26% over the 1.12 measured at room temperature, and a start from r²SCAN made seven crystals' gaps 6 to 15% narrower.", "Si": {"valence": -0.55, "conduction": 0.86}}}, "lowest held charges as the Fermi level rises through the gap of Si": {"HSE06": ["+1", "0", "−1"], "HISS": ["+1", "0", "−1"], "TASK": ["+1", "0", "−1"], "r²SCAN": ["+1", "0", "−1"]}, "charge_transition_levels": [{"charges": "+2/+1", "eV": {"HSE06": -0.1, "HISS": -0.02, "TASK": -0.46, "r²SCAN": -0.21}, "against Si": {"under the valence edge": ["HSE06", "HISS", "TASK", "r²SCAN"]}, "in_HSE06": {"both_charges_can_be_the_lowest": true, "mass_weighted_distortion_angstrom_root_u": 3.1, "from the edges of Si, eV": {"over_valence": -0.1, "under_conduction": 1.23}, "from the edges of amorphous SiO₂, eV": {"over_valence": 3.32, "under_conduction": 4.15}, "eV in a cell of twice the area": -0.07}}, {"charges": "+1/0", "eV": {"HSE06": 0.46, "HISS": 0.77, "TASK": 0.28, "r²SCAN": 0.17}, "against Si": {"in the gap": ["HSE06", "HISS", "TASK", "r²SCAN"]}, "in_HSE06": {"both_charges_can_be_the_lowest": true, "mass_weighted_distortion_angstrom_root_u": 10.8, "note": "The two charges differ in their bonds, so the distortion and any relaxation energy include that rebonding, which may have a barrier.", "from the edges of Si, eV": {"over_valence": 0.46, "under_conduction": 0.66}, "from the edges of amorphous SiO₂, eV": {"over_valence": 3.88, "under_conduction": 3.59}, "at the fixed atoms of charge +1": {"vertical_level_eV": 1.22, "relaxation_energy_eV": 0.76}, "eV in a cell of twice the area": 0.34}}, {"charges": "0/−1", "eV": {"HSE06": 0.73, "HISS": 0.89, "TASK": 0.42, "r²SCAN": 0.44}, "against Si": {"in the gap": ["HSE06", "HISS", "TASK", "r²SCAN"]}, "in_HSE06": {"both_charges_can_be_the_lowest": true, "mass_weighted_distortion_angstrom_root_u": 3.0, "from the edges of Si, eV": {"over_valence": 0.73, "under_conduction": 0.39}, "from the edges of amorphous SiO₂, eV": {"over_valence": 4.16, "under_conduction": 3.32}, "at the fixed atoms of charge −1": {"vertical_level_eV": 0.25, "relaxation_energy_eV": 0.48}, "eV in a cell of twice the area": 0.69}}, {"charges": "−1/−2", "eV": {"HSE06": 1.45, "HISS": 1.96, "TASK": 1.12, "r²SCAN": 1.18}, "against Si": {"over the conduction edge": ["HSE06", "HISS", "TASK", "r²SCAN"]}, "in_HSE06": {"both_charges_can_be_the_lowest": true, "mass_weighted_distortion_angstrom_root_u": 10.6, "note": "The two charges differ in their bonds, so the distortion and any relaxation energy include that rebonding, which may have a barrier.", "from the edges of Si, eV": {"over_valence": 1.45, "under_conduction": -0.32}, "from the edges of amorphous SiO₂, eV": {"over_valence": 4.87, "under_conduction": 2.6}, "eV in a cell of twice the area": 1.41}}], "U = E(q+1) + E(q−1) − 2E(q), in eV, by q": {"+1": {"HSE06": 0.56, "HISS": 0.79, "TASK": 0.74, "r²SCAN": 0.39}, "0": {"HSE06": 0.27, "HISS": 0.12, "TASK": 0.14, "r²SCAN": 0.27}, "−1": {"HSE06": 0.71, "HISS": 1.07, "TASK": 0.71, "r²SCAN": 0.74}}, "charge_states": [{"charge": "+2", "formation_energy_eV": {"HSE06": 1.68, "HISS": 1.53, "r²SCAN": 2.05}, "in_HSE06": {"net_spin_moment_mu_B": 0, "atoms": [{"atom": "Si98", "bonds_angstrom": {"O203": 1.639, "O208": 1.639, "Si103": 2.387, "Si85": 2.395}, "bond_angles_degrees": [101.5, 104.8, 107.1, 109.5, 109.6, 123.8], "iao_charge": 1.07, "iao_charge_in_the_clean_stack": 1.06}, {"atom": "Si84", "bonds_angstrom": {"O208": 1.659, "Si92": 2.323, "Si76": 2.34, "Si79": 2.376}, "bond_angles_degrees": [98.6, 104.5, 108.5, 108.6, 114.6, 122.0], "iao_charge": 0.56, "iao_charge_in_the_clean_stack": 0.0}, {"atom": "Si85", "bonds_angstrom": {"Si94": 2.334, "Si80": 2.352, "Si98": 2.395, "Si77": 2.407}, "bond_angles_degrees": [102.4, 106.0, 106.7, 109.6, 115.1, 116.5], "iao_charge": -0.08, "iao_charge_in_the_clean_stack": 0.01}, {"atom": "Si103", "bonds_angstrom": {"Si105": 2.361, "Si96": 2.376, "Si98": 2.387, "Si125": 2.397}, "bond_angles_degrees": [100.2, 104.2, 105.2, 111.2, 113.8, 122.0], "iao_charge": -0.28, "iao_charge_in_the_clean_stack": -0.19}, {"atom": "Si90", "bonds_angstrom": {"O108": 1.679, "O107": 1.849, "Si82": 2.359, "Si81": 2.365}, "bond_angles_degrees": [81.8, 105.4, 110.1, 111.1, 111.6, 130.7], "iao_charge": 0.93, "iao_charge_in_the_clean_stack": 0.47}, {"atom": "Si99", "bonds_angstrom": {"O190": 1.594, "Si92": 2.296, "Si91": 2.303}, "bond_angles_degrees": [117.4, 118.5, 121.7], "iao_charge": 0.89, "iao_charge_in_the_clean_stack": 1.09}, {"atom": "O208", "bonds_angstrom": {"Si98": 1.639, "Si84": 1.659}, "bond_angles_degrees": [141.2], "iao_charge": -0.9, "iao_charge_in_the_clean_stack": -0.88}], "distances_across_the_defect_angstrom": {"Si98–Si103": 2.39, "Si98–Si85": 2.4, "Si98–Si84": 3.11, "Si84–Si85": 3.97, "Si85–Si103": 4.22, "Si84–Si103": 4.32}, "new_bonds_angstrom": {"Si84–O208": 1.66, "Si85–Si98": 2.4, "Si90–O107": 1.85, "Si98–Si103": 2.39}, "broken_bonds_angstrom": {"Si90–Si98": 4.58, "Si99–O208": 3.53}, "largest_move_of_a_host_atom_angstrom": {"within 5 Å": 2.5, "beyond": 0.41}, "included_correction_for_periodic_images_eV": 0.18, "near_atoms_angstrom": {"Si98": [0.23, -0.48, 0.55], "O208": [-1.15, 0.04, -0.14], "O203": [-0.11, -1.58, 1.72], "Si84": [-1.7, 0.97, -1.4], "Si85": [1.26, -1.68, -1.26], "Si103": [1.27, 1.32, 1.71], "Si96": [2.54, 2.44, 0.04], "Si79": [-0.22, 2.31, -2.7], "Si80": [2.52, -0.35, -2.73], "Si123": [0.63, -2.22, 3.03], "Si92": [-2.94, 2.51, -0.18], "Si105": [-0.33, 2.7, 2.76], "Si77": [-0.21, -3.0, -2.64], "Si87": [1.11, 3.7, -1.34], "Si76": [-2.95, -0.38, -2.84], "Si94": [2.66, -3.17, -0.14], "Si125": [2.3, 0.33, 3.63], "Si99": [-4.34, 1.08, 0.94], "Si90": [-3.26, -3.37, -0.14], "O108": [-3.4, -2.92, 1.47], "Si82": [-1.52, -4.46, -1.3], "Si81": [-4.31, -1.78, -1.55], "Si91": [5.24, -0.46, -0.17], "O190": [-4.72, 1.45, 2.45], "O107": [-4.6, -4.55, 0.35]}}, "change of HSE06's formation energy in a cell of twice the area, eV": 0.11, "higher_forms_without_the_electronic_search": {"HSE06": [{"eV_higher": 0.53, "net_spin_moment_mu_B": 0, "new_bonds_angstrom": {"Si85–Si98": 2.42, "Si90–O208": 1.68, "Si98–Si103": 2.49}, "broken_bonds_angstrom": {"Si90–Si98": 3.1, "Si99–O208": 3.51}}], "r²SCAN": [{"eV_higher": 0.14, "net_spin_moment_mu_B": 0, "new_bonds_angstrom": {"Si85–Si98": 2.42, "Si90–O208": 1.66, "Si98–Si103": 2.48}, "broken_bonds_angstrom": {"Si90–Si98": 3.12, "Si99–O208": 3.5}}, {"eV_higher": 0.53, "net_spin_moment_mu_B": 0, "new_bonds_angstrom": {"Si84–Si98": 2.54}}, {"eV_higher": 0.65, "net_spin_moment_mu_B": 0, "new_bonds_angstrom": {"Si84–O208": 1.67, "Si85–Si98": 2.38}, "broken_bonds_angstrom": {"Si99–O208": 3.7}}, {"eV_higher": 0.74, "net_spin_moment_mu_B": 0, "new_bonds_angstrom": {"Si90–O107": 1.91, "Si98–O108": 1.66}, "broken_bonds_angstrom": {"Si90–O108": 2.92}}, {"eV_higher": 0.8, "net_spin_moment_mu_B": 0, "new_bonds_angstrom": {"Si84–Si98": 2.54, "Si103–O196": 1.94}}, {"eV_higher": 0.91, "net_spin_moment_mu_B": 0, "new_bonds_angstrom": {"Si98–O108": 1.65}, "broken_bonds_angstrom": {"Si90–O108": 2.96}}]}}, {"charge": "+1", "formation_energy_eV": {"HSE06": 1.57, "HISS": 1.51, "r²SCAN": 1.83}, "in_HSE06": {"net_spin_moment_mu_B": 1, "atoms": [{"atom": "Si98", "bonds_angstrom": {"O208": 1.629, "O203": 1.642, "Si103": 2.387, "Si85": 2.39}, "bond_angles_degrees": [100.0, 104.8, 106.9, 109.7, 110.6, 124.5], "iao_charge": 1.07, "iao_charge_in_the_clean_stack": 1.06}, {"atom": "Si84", "bonds_angstrom": {"O208": 1.655, "Si92": 2.317, "Si76": 2.344, "Si79": 2.372}, "bond_angles_degrees": [100.0, 106.7, 108.5, 108.7, 113.2, 119.7], "iao_charge": 0.56, "iao_charge_in_the_clean_stack": 0.0}, {"atom": "Si85", "bonds_angstrom": {"Si94": 2.331, "Si80": 2.352, "Si98": 2.39, "Si77": 2.407}, "bond_angles_degrees": [102.6, 106.6, 107.3, 110.3, 114.1, 115.7], "iao_charge": -0.08, "iao_charge_in_the_clean_stack": 0.01}, {"atom": "Si103", "bonds_angstrom": {"Si105": 2.364, "Si96": 2.377, "Si98": 2.387, "Si125": 2.392}, "bond_angles_degrees": [100.7, 103.7, 104.9, 111.5, 113.9, 121.9], "iao_charge": -0.29, "iao_charge_in_the_clean_stack": -0.19}, {"atom": "Si99", "bonds_angstrom": {"O190": 1.629, "Si92": 2.328, "Si91": 2.336}, "bond_angles_degrees": [109.1, 112.3, 114.5], "iao_charge": 0.58, "iao_charge_in_the_clean_stack": 1.09}, {"atom": "Si90", "bonds_angstrom": {"O108": 1.678, "O107": 1.855, "Si82": 2.36, "Si81": 2.368}, "bond_angles_degrees": [81.5, 104.9, 111.1, 111.2, 111.5, 129.9], "iao_charge": 0.92, "iao_charge_in_the_clean_stack": 0.47}, {"atom": "O208", "bonds_angstrom": {"Si98": 1.629, "Si84": 1.655}, "bond_angles_degrees": [144.9], "iao_charge": -0.89, "iao_charge_in_the_clean_stack": -0.88}], "distances_across_the_defect_angstrom": {"Si98–Si103": 2.39, "Si98–Si85": 2.39, "Si98–Si84": 3.13, "Si84–Si85": 4.02, "Si85–Si103": 4.23, "Si84–Si103": 4.31}, "new_bonds_angstrom": {"Si84–O208": 1.65, "Si85–Si98": 2.39, "Si90–O107": 1.85, "Si98–Si103": 2.39}, "broken_bonds_angstrom": {"Si90–Si98": 4.59, "Si99–O208": 3.36}, "largest_move_of_a_host_atom_angstrom": {"within 5 Å": 2.59, "beyond": 0.41}, "hirshfeld_spins": {"Si99": 0.57}, "hyperfine_couplings_MHz": [{"atom": "Si99", "isotope": "Si-29", "isotropic": -507.7, "principal_values": [-635.8, -445.9, -441.5]}, {"atom": "O190", "isotope": "O-17", "isotropic": -37.4, "principal_values": [-54.8, -29.1, -28.1]}, {"atom": "Si88", "isotope": "Si-29", "isotropic": -41.1, "principal_values": [-51.8, -36.4, -35.1]}, {"atom": "Si91", "isotope": "Si-29", "isotropic": -35.2, "principal_values": [-46.1, -31.2, -28.2]}], "included_correction_for_periodic_images_eV": 0.04, "near_atoms_angstrom": {"Si98": [0.27, -0.5, 0.53], "O208": [-1.09, 0.02, -0.21], "O203": [-0.09, -1.59, 1.7], "Si84": [-1.7, 0.99, -1.4], "Si85": [1.29, -1.7, -1.27], "Si103": [1.29, 1.32, 1.7], "Si96": [2.56, 2.42, 0.02], "Si79": [-0.22, 2.31, -2.71], "Si80": [2.54, -0.35, -2.74], "Si123": [0.65, -2.23, 3.0], "Si105": [-0.33, 2.7, 2.73], "Si92": [-3.01, 2.42, -0.12], "Si77": [-0.2, -3.0, -2.63], "Si87": [1.12, 3.69, -1.35], "Si76": [-2.95, -0.38, -2.83], "Si94": [2.7, -3.19, -0.15], "Si99": [-4.04, 0.8, 1.2], "Si125": [2.31, 0.32, 3.61], "Si90": [-3.25, -3.37, -0.14], "O108": [-3.37, -2.97, 1.48], "Si82": [-1.51, -4.47, -1.3], "Si81": [-4.31, -1.76, -1.51], "Si91": [5.31, -0.38, -0.11], "O190": [-4.65, 1.42, 2.57], "O107": [-4.59, -4.56, 0.34]}}, "change of HSE06's formation energy in a cell of twice the area, eV": 0.14, "higher_forms_without_the_electronic_search": {"r²SCAN": [{"eV_higher": 0.28, "net_spin_moment_mu_B": 1, "new_bonds_angstrom": {"Si85–Si98": 2.41, "Si90–O208": 1.66, "Si98–Si103": 2.49}, "broken_bonds_angstrom": {"Si90–Si98": 3.12, "Si99–O208": 3.48}}, {"eV_higher": 0.4, "net_spin_moment_mu_B": 1, "new_bonds_angstrom": {"Si84–Si98": 2.55}}, {"eV_higher": 0.47, "net_spin_moment_mu_B": 1, "new_bonds_angstrom": {"Si84–O208": 1.66, "Si85–Si98": 2.38}, "broken_bonds_angstrom": {"Si99–O208": 3.68}}, {"eV_higher": 0.61, "net_spin_moment_mu_B": 1, "new_bonds_angstrom": {"Si90–O107": 1.91, "Si98–O108": 1.66}, "broken_bonds_angstrom": {"Si90–O108": 2.92}}, {"eV_higher": 0.67, "net_spin_moment_mu_B": 1, "new_bonds_angstrom": {"Si84–Si98": 2.54, "Si98–Si103": 2.44}, "broken_bonds_angstrom": {"Si90–Si98": 3.48}}, {"eV_higher": 0.88, "net_spin_moment_mu_B": 1, "new_bonds_angstrom": {"Si85–Si98": 2.41, "Si103–O208": 1.68}, "broken_bonds_angstrom": {"Si99–O208": 4.24}}, {"eV_higher": 0.92, "net_spin_moment_mu_B": 1, "new_bonds_angstrom": {"Si84–Si98": 2.52, "Si103–O196": 1.94}}]}}, {"charge": "0", "formation_energy_eV": {"HSE06": 2.04, "HISS": 2.28, "r²SCAN": 2.01}, "in_HSE06": {"net_spin_moment_mu_B": 0, "atoms": [{"atom": "Si98", "bonds_angstrom": {"O203": 1.695, "O208": 1.698, "Si85": 2.398, "Si103": 2.494, "Si84": 2.631}, "iao_charge": 0.91, "iao_charge_in_the_clean_stack": 1.06}, {"atom": "Si84", "bonds_angstrom": {"Si79": 2.342, "Si92": 2.352, "Si76": 2.389, "Si98": 2.631}, "bond_angles_degrees": [100.6, 101.9, 104.0, 108.7, 112.2, 126.4], "iao_charge": -0.12, "iao_charge_in_the_clean_stack": 0.0}, {"atom": "Si85", "bonds_angstrom": {"Si94": 2.357, "Si80": 2.364, "Si77": 2.373, "Si98": 2.398}, "bond_angles_degrees": [105.5, 106.2, 106.3, 107.7, 109.7, 120.5], "iao_charge": -0.05, "iao_charge_in_the_clean_stack": 0.01}, {"atom": "Si103", "bonds_angstrom": {"Si105": 2.356, "Si96": 2.397, "Si125": 2.447, "Si98": 2.494}, "bond_angles_degrees": [99.5, 107.5, 108.4, 111.8, 114.6, 115.0], "iao_charge": -0.24, "iao_charge_in_the_clean_stack": -0.19}, {"atom": "Si90", "bonds_angstrom": {"O208": 1.632, "O108": 1.658, "Si81": 2.362, "Si82": 2.419}, "bond_angles_degrees": [100.3, 103.9, 105.7, 113.6, 113.8, 118.3], "iao_charge": 1.06, "iao_charge_in_the_clean_stack": 0.47}, {"atom": "Si99", "bonds_angstrom": {"O190": 1.605, "Si92": 2.303, "Si91": 2.304}, "bond_angles_degrees": [116.9, 119.4, 121.7], "iao_charge": 0.85, "iao_charge_in_the_clean_stack": 1.09}, {"atom": "O208", "bonds_angstrom": {"Si90": 1.632, "Si98": 1.698}, "bond_angles_degrees": [144.0], "iao_charge": -0.9, "iao_charge_in_the_clean_stack": -0.88}], "distances_across_the_defect_angstrom": {"Si98–Si85": 2.4, "Si98–Si103": 2.49, "Si98–Si84": 2.63, "Si84–Si85": 3.6, "Si84–Si103": 3.8, "Si85–Si103": 4.05}, "new_bonds_angstrom": {"Si84–Si98": 2.63, "Si85–Si98": 2.4, "Si90–O208": 1.63, "Si98–Si103": 2.49}, "broken_bonds_angstrom": {"Si90–Si98": 3.17, "Si99–O208": 3.46}, "largest_move_of_a_host_atom_angstrom": {"within 5 Å": 2.05, "beyond": 0.39}, "included_correction_for_periodic_images_eV": 0.0, "near_atoms_angstrom": {"Si98": [-0.2, -0.69, 0.42], "Si84": [-1.34, 0.9, -1.34], "O208": [-1.8, -1.26, 0.32], "Si103": [1.02, 1.12, 1.63], "Si85": [1.16, -1.7, -1.28], "O203": [0.15, -1.77, 1.68], "Si96": [2.35, 2.3, 0.02], "Si92": [-2.79, 2.37, -0.21], "Si79": [-0.24, 2.4, -2.77], "Si80": [2.46, -0.36, -2.72], "Si90": [-2.71, -2.58, 0.02], "Si105": [-0.37, 2.67, 2.73], "Si123": [0.76, -2.33, 3.04], "Si76": [-2.84, -0.27, -2.78], "Si77": [-0.19, -3.03, -2.7], "Si94": [2.61, -3.18, -0.16], "Si87": [1.08, 3.74, -1.37], "Si125": [2.25, 0.25, 3.56], "Si99": [-4.31, 1.05, 0.9], "Si82": [-1.55, -4.3, -1.23], "O108": [-3.4, -2.99, 1.47], "Si81": [-4.24, -1.69, -1.54], "Si91": [5.21, -0.44, -0.21], "O190": [-4.72, 1.42, 2.41]}}, "change of HSE06's formation energy in a cell of twice the area, eV": 0.02, "higher_forms_without_the_electronic_search": {"r²SCAN": [{"eV_higher": 0.2, "net_spin_moment_mu_B": 0, "new_bonds_angstrom": {"Si84–Si98": 2.53}}, {"eV_higher": 0.21, "net_spin_moment_mu_B": 2, "new_bonds_angstrom": {"Si84–O208": 1.66, "Si85–Si98": 2.38}, "broken_bonds_angstrom": {"Si99–O208": 3.53}}, {"eV_higher": 0.37, "net_spin_moment_mu_B": 0, "new_bonds_angstrom": {"Si84–O208": 1.66, "Si85–Si98": 2.38, "Si90–O107": 1.87, "Si98–Si103": 2.39}, "broken_bonds_angstrom": {"Si90–Si98": 4.56, "Si99–O208": 3.31}}, {"eV_higher": 0.6, "net_spin_moment_mu_B": 0}, {"eV_higher": 0.8, "net_spin_moment_mu_B": 0, "new_bonds_angstrom": {"Si98–O108": 1.65}, "broken_bonds_angstrom": {"Si90–O108": 3.2}}, {"eV_higher": 0.83, "net_spin_moment_mu_B": 0, "new_bonds_angstrom": {"Si84–O208": 1.66, "Si85–Si98": 2.38}, "broken_bonds_angstrom": {"Si99–O208": 3.52}}, {"eV_higher": 1.07, "net_spin_moment_mu_B": 0, "new_bonds_angstrom": {"Si84–Si98": 2.47, "Si103–O196": 1.95}}]}}, {"charge": "−1", "formation_energy_eV": {"HSE06": 2.77, "HISS": 3.17, "r²SCAN": 2.45}, "in_HSE06": {"net_spin_moment_mu_B": 1, "atoms": [{"atom": "Si98", "bonds_angstrom": {"O208": 1.686, "O203": 1.701, "Si85": 2.391, "Si103": 2.503, "Si84": 2.618}, "iao_charge": 0.9, "iao_charge_in_the_clean_stack": 1.06}, {"atom": "Si84", "bonds_angstrom": {"Si79": 2.342, "Si92": 2.35, "Si76": 2.392, "Si98": 2.618}, "bond_angles_degrees": [101.2, 103.7, 103.8, 109.6, 111.2, 124.7], "iao_charge": -0.12, "iao_charge_in_the_clean_stack": 0.0}, {"atom": "Si85", "bonds_angstrom": {"Si94": 2.354, "Si80": 2.36, "Si77": 2.377, "Si98": 2.391}, "bond_angles_degrees": [106.4, 106.5, 106.6, 108.0, 108.8, 119.9], "iao_charge": -0.06, "iao_charge_in_the_clean_stack": 0.01}, {"atom": "Si103", "bonds_angstrom": {"Si105": 2.356, "Si96": 2.396, "Si125": 2.444, "Si98": 2.503}, "bond_angles_degrees": [99.7, 107.1, 108.6, 112.0, 114.7, 114.8], "iao_charge": -0.24, "iao_charge_in_the_clean_stack": -0.19}, {"atom": "Si99", "bonds_angstrom": {"O190": 1.639, "Si91": 2.332, "Si92": 2.336}, "bond_angles_degrees": [109.9, 113.6, 114.3], "iao_charge": 0.54, "iao_charge_in_the_clean_stack": 1.09}, {"atom": "Si90", "bonds_angstrom": {"O208": 1.619, "O108": 1.66, "Si81": 2.36, "Si82": 2.406}, "bond_angles_degrees": [100.4, 105.9, 107.3, 110.3, 113.1, 118.3], "iao_charge": 1.07, "iao_charge_in_the_clean_stack": 0.47}, {"atom": "O208", "bonds_angstrom": {"Si90": 1.619, "Si98": 1.686}, "bond_angles_degrees": [151.1], "iao_charge": -0.9, "iao_charge_in_the_clean_stack": -0.88}], "distances_across_the_defect_angstrom": {"Si98–Si85": 2.39, "Si98–Si103": 2.5, "Si98–Si84": 2.62, "Si84–Si85": 3.65, "Si84–Si103": 3.79, "Si85–Si103": 4.06}, "new_bonds_angstrom": {"Si84–Si98": 2.62, "Si85–Si98": 2.39, "Si90–O208": 1.62, "Si98–Si103": 2.5}, "broken_bonds_angstrom": {"Si90–Si98": 3.2, "Si99–O208": 3.3}, "largest_move_of_a_host_atom_angstrom": {"within 5 Å": 2.2, "beyond": 0.39}, "hirshfeld_spins": {"Si99": 0.55}, "hyperfine_couplings_MHz": [{"atom": "Si99", "isotope": "Si-29", "isotropic": -474.7, "principal_values": [-603.2, -412.8, -408.0]}, {"atom": "Si83", "isotope": "Si-29", "isotropic": -46.4, "principal_values": [-57.2, -41.6, -40.3]}, {"atom": "O190", "isotope": "O-17", "isotropic": -37.3, "principal_values": [-54.7, -29.2, -28.2]}, {"atom": "Si88", "isotope": "Si-29", "isotropic": -41.4, "principal_values": [-52.0, -36.7, -35.5]}], "localised_orbitals": [{"eV": 0.07, "spin": "up", "filling": 1.0, "share_on_the_near_atoms": 0.63, "largest_shares": {"Si99": 0.14, "Si84": 0.14, "Si98": 0.06, "Si92": 0.04}}, {"eV": 0.17, "spin": "down", "filling": 1.0, "share_on_the_near_atoms": 0.55, "largest_shares": {"Si84": 0.17, "Si98": 0.07, "Si85": 0.04, "Si92": 0.04}}, {"eV": 0.37, "spin": "up", "filling": 1.0, "share_on_the_near_atoms": 0.65, "largest_shares": {"Si99": 0.3, "Si83": 0.07, "Si92": 0.06, "Si91": 0.05}}], "included_correction_for_periodic_images_eV": 0.05, "near_atoms_angstrom": {"Si98": [-0.18, -0.69, 0.39], "Si84": [-1.36, 0.91, -1.31], "O208": [-1.72, -1.36, 0.23], "Si103": [1.03, 1.12, 1.62], "O203": [0.16, -1.74, 1.69], "Si85": [1.19, -1.71, -1.29], "Si96": [2.37, 2.29, 0.02], "Si79": [-0.24, 2.38, -2.76], "Si92": [-2.87, 2.3, -0.17], "Si80": [2.48, -0.36, -2.73], "Si90": [-2.7, -2.63, -0.01], "Si105": [-0.37, 2.67, 2.71], "Si123": [0.78, -2.33, 3.02], "Si76": [-2.84, -0.29, -2.76], "Si77": [-0.19, -3.05, -2.69], "Si87": [1.09, 3.72, -1.37], "Si94": [2.64, -3.18, -0.17], "Si125": [2.26, 0.25, 3.55], "Si99": [-4.05, 0.78, 1.16], "O108": [-3.37, -3.03, 1.45], "Si82": [-1.55, -4.34, -1.25], "Si81": [-4.26, -1.68, -1.51], "Si91": [5.28, -0.37, -0.14], "O190": [-4.69, 1.43, 2.52]}}, "change of HSE06's formation energy in a cell of twice the area, eV": -0.02, "higher_forms_without_the_electronic_search": {"r²SCAN": [{"eV_higher": 0.24, "net_spin_moment_mu_B": 1, "new_bonds_angstrom": {"Si84–Si98": 2.61, "Si85–Si98": 2.41, "Si90–O208": 1.67, "Si98–Si103": 2.58}, "broken_bonds_angstrom": {"Si82–Si90": 3.58, "Si98–O208": 3.02}}, {"eV_higher": 0.33, "net_spin_moment_mu_B": 1, "new_bonds_angstrom": {"Si84–Si98": 2.48}}, {"eV_higher": 0.39, "net_spin_moment_mu_B": 1, "new_bonds_angstrom": {"Si84–Si98": 2.59}}, {"eV_higher": 0.56, "net_spin_moment_mu_B": 1, "new_bonds_angstrom": {"Si84–O208": 1.66, "Si85–Si98": 2.38}, "broken_bonds_angstrom": {"Si99–O208": 3.46}}, {"eV_higher": 0.77, "net_spin_moment_mu_B": 1, "new_bonds_angstrom": {"Si98–O108": 1.66}, "broken_bonds_angstrom": {"Si90–O108": 3.16}}, {"eV_higher": 0.91, "net_spin_moment_mu_B": 1, "new_bonds_angstrom": {"Si84–Si98": 2.47, "Si85–Si98": 2.35, "Si90–O208": 1.61}, "broken_bonds_angstrom": {"Si90–Si98": 3.2, "Si99–O208": 3.62}}]}}, {"charge": "−2", "formation_energy_eV": {"HSE06": 4.22, "HISS": 5.14, "r²SCAN": 3.63}, "in_HSE06": {"net_spin_moment_mu_B": 0, "atoms": [{"atom": "Si98", "bonds_angstrom": {"O203": 1.713, "Si85": 2.409, "Si90": 2.518, "Si84": 2.587, "Si103": 2.594}, "iao_charge": 0.48, "iao_charge_in_the_clean_stack": 1.06}, {"atom": "Si84", "bonds_angstrom": {"Si92": 2.359, "Si79": 2.364, "Si76": 2.375, "Si98": 2.587}, "bond_angles_degrees": [103.1, 103.3, 103.6, 108.5, 110.8, 125.4], "iao_charge": -0.12, "iao_charge_in_the_clean_stack": 0.0}, {"atom": "Si85", "bonds_angstrom": {"Si94": 2.366, "Si77": 2.374, "Si80": 2.38, "Si98": 2.409}, "bond_angles_degrees": [105.2, 106.9, 107.2, 107.3, 107.6, 121.8], "iao_charge": -0.04, "iao_charge_in_the_clean_stack": 0.01}, {"atom": "Si103", "bonds_angstrom": {"Si105": 2.359, "Si96": 2.406, "Si125": 2.439, "Si98": 2.594}, "bond_angles_degrees": [98.8, 106.3, 112.0, 112.1, 113.1, 113.7], "iao_charge": -0.25, "iao_charge_in_the_clean_stack": -0.19}, {"atom": "Si82", "bonds_angstrom": {"Si77": 2.35, "Si93": 2.385, "Si74": 2.404}, "bond_angles_degrees": [101.1, 101.7, 102.4], "iao_charge": -0.24, "iao_charge_in_the_clean_stack": -0.02}, {"atom": "Si90", "bonds_angstrom": {"O108": 1.687, "O208": 1.696, "Si81": 2.424, "Si98": 2.518}, "bond_angles_degrees": [88.1, 96.8, 102.7, 108.9, 118.8, 129.6], "iao_charge": 0.9, "iao_charge_in_the_clean_stack": 0.47}, {"atom": "O208", "bonds_angstrom": {"Si99": 1.626, "Si90": 1.696}, "bond_angles_degrees": [129.1], "iao_charge": -0.91, "iao_charge_in_the_clean_stack": -0.88}], "distances_across_the_defect_angstrom": {"Si98–Si85": 2.41, "Si98–Si84": 2.59, "Si98–Si103": 2.59, "Si84–Si85": 3.66, "Si84–Si103": 3.72, "Si85–Si103": 4.01}, "new_bonds_angstrom": {"Si84–Si98": 2.59, "Si85–Si98": 2.41, "Si90–O208": 1.7, "Si98–Si103": 2.59}, "broken_bonds_angstrom": {"Si82–Si90": 3.15, "Si98–O208": 2.99}, "largest_move_of_a_host_atom_angstrom": {"within 5 Å": 1.49, "beyond": 0.33}, "localised_orbitals": [{"eV": 0.47, "spin": "both", "filling": 1.0, "share_on_the_near_atoms": 0.53, "largest_shares": {"Si84": 0.13, "Si90": 0.08, "Si98": 0.08, "Si81": 0.05}}], "included_correction_for_periodic_images_eV": 0.16, "near_atoms_angstrom": {"Si98": [-0.39, -0.79, 0.37], "Si103": [0.96, 1.09, 1.55], "Si84": [-1.44, 0.9, -1.28], "Si85": [1.09, -1.74, -1.28], "O203": [-0.08, -1.73, 1.76], "Si90": [-2.7, -1.76, 0.54], "Si96": [2.33, 2.33, 0.01], "O208": [-3.14, -0.42, 1.47], "Si79": [-0.24, 2.34, -2.72], "Si80": [2.43, -0.38, -2.71], "Si92": [-2.93, 2.35, -0.17], "Si105": [-0.39, 2.67, 2.67], "Si123": [0.69, -2.34, 3.02], "Si76": [-2.85, -0.29, -2.78], "Si94": [2.61, -3.15, -0.15], "Si125": [2.21, 0.25, 3.48], "Si77": [-0.23, -3.12, -2.69], "Si87": [1.05, 3.76, -1.36], "Si99": [-4.15, 0.8, 1.11], "Si81": [-4.19, -1.59, -1.37], "Si82": [-1.71, -4.19, -1.2], "O108": [-3.3, -2.94, 1.59], "Si93": [-0.26, 5.22, -0.02], "Si74": [-2.85, 5.17, -2.66]}}, "change of HSE06's formation energy in a cell of twice the area, eV": -0.05, "higher_forms_without_the_electronic_search": {"HSE06": [{"eV_higher": 0.07, "net_spin_moment_mu_B": 0, "new_bonds_angstrom": {"Si84–Si98": 2.52}}], "r²SCAN": [{"eV_higher": 0.05, "net_spin_moment_mu_B": 0, "new_bonds_angstrom": {"Si84–Si98": 2.53}}, {"eV_higher": 0.08, "net_spin_moment_mu_B": 0, "new_bonds_angstrom": {"Si84–Si98": 2.61, "Si85–Si98": 2.39, "Si90–O208": 1.61, "Si98–Si103": 2.52}, "broken_bonds_angstrom": {"Si90–Si98": 3.23, "Si99–O208": 3.27}}, {"eV_higher": 0.5, "net_spin_moment_mu_B": 0, "new_bonds_angstrom": {"Si98–O108": 1.66}, "broken_bonds_angstrom": {"Si90–O108": 3.3}}, {"eV_higher": 0.6, "net_spin_moment_mu_B": 0, "new_bonds_angstrom": {"Si84–O208": 1.65, "Si85–Si98": 2.38}, "broken_bonds_angstrom": {"Si99–O208": 3.44}}]}}], "charges_tried_and_not_held": {"r²SCAN": {"+4": "a hole lay in the stack's own filled states, wholly or in part", "+3": "a hole lay in the stack's own filled states, wholly or in part", "−3": "an electron lay in the stack's own empty states, wholly or in part", "−4": "an electron lay in the stack's own empty states, wholly or in part"}}, "agreement_of_the_functionals": {"formation_energies_of_one_sign": "5 of 5"}, "run_times": ["r²SCAN relaxation in our DFT code, 74 runs (207 to 208 atoms): 37 to 849 s each on 16 vCPUs (AMD EPYC, AMD EPYC 9755, Intel Xeon, Intel Xeon 6975P-C, Intel Xeon Platinum 8488C).", "search of the defect's forms with the learned potential PET-MAD, 2 runs (207 atoms): 421 to 706 s each on 16 vCPUs (AMD EPYC).", "r²SCAN single point with a search for lower states in our DFT code, 14 runs (207 to 208 atoms): 67 to 1,068 s each on 16 vCPUs (AMD EPYC, AMD EPYC 9755, Intel Xeon, Intel Xeon 6975P-C).", "r²SCAN rough single points on the proposed forms in our DFT code, 8 runs (207 atoms): 55 to 224 s each on 16 vCPUs (AMD EPYC, Intel Xeon).", "relaxations with a learned potential, and not DFT, 10 runs (207 atoms): 4 to 11 s each on one shared H100.", "HSE06 relaxation in our DFT code, 2 runs (208 to 416 atoms): 17 to 32 s each on one H200.", "HSE06 single point with a search for lower states in our DFT code (208 atoms): 27 s on one H200.", "HSE06 relaxation in our DFT code, 7 runs (207 atoms): 246 to 930 s each on 16 vCPUs (AMD EPYC, Intel Xeon).", "HSE06 single point with a search for lower states in our DFT code, 7 runs (207 atoms): 569 to 2,269 s each on 16 vCPUs (AMD EPYC, Intel Xeon).", "HISS single point with a search for lower states in our DFT code, 5 runs (207 atoms): 868 to 3,748 s each on 16 vCPUs (AMD EPYC, Intel Xeon).", "HISS single point with a search for lower states in our DFT code (208 atoms): 50 s on one H200.", "TASK single point with a search for lower states in our DFT code, 6 runs (207 to 208 atoms): 72 to 473 s each on 16 vCPUs (AMD EPYC, Intel Xeon).", "HSE06 relaxation in our DFT code, 5 runs (415 atoms): 434 to 1,280 s each on 32 vCPUs (AMD EPYC, Intel Xeon)."]}